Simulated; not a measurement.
{"series": "On fluorides and fluorinated surfaces, ZrCl₄ hands one Cl to a metal atom, and leaves with one of the surface's halogen atoms", "what_changes": "the surface", "about": "These values are gathered from the members' own records, and the series may have further members that aren't given here. A pair of members is compared in the methods that have both. The methods disagree on it if two put it in opposite orders, each by more than any stated margin, and it's otherwise too close to tell if one is within that margin. Signs are counted likewise. A percentage is null where the mean size is within the margin. Agreement between methods doesn't show that they're right.", "quantities": [{"quantity": "the barrier from the lowest earlier minimum on the surface to the saddle, in eV", "methods_and_checks": ["A model of a step in thermal atomic layer etching. Materials and reagents are varied systematically, so this pair needn't be a known or workable etch. A star marks what is bound to the surface. Each gas is the one written molecule, though some would condense or form dimers, as those of Al and Ga do strongly. Plane-wave PAW DFT on slabs in the DFT code, with no zero-point terms. A learned potential proposed the structures, r²SCAN+rVV10 converged them, and any other method is a single point on those. This sort missed our check against the temperatures at which chlorosilanes begin to exchange Cl for F on fluoride powders, which tests only an order. Over 14 cases, the path's highest point over the free reagent in r²SCAN+rVV10 put 16 of 22 like pairs (73%) in the measured order, where the mark was 75% and chance gives 50%. No other reagent or sort of surface was tested. Si(CH₃)₄, which doesn't react, lay above SiCl₄ on 5 of the 5 fluorides that have both values, where the mark was 5 of 6. No single step's measured barrier was found. RPBE has no dispersion term, so can put a state that dispersion binds, as it does a large adsorbed molecule, far too high. The methods' agreement is therefore also counted without it. A search with twice the effort and another seed led DFT to a highest saddle or a product over 0.1 eV lower in 8 of 28 repeated cases (by up to 1.19 eV), and to another sort of outcome in 3. On bare oxides alone, it found a lower one in 4 of 7. "], "members": [{"member": "LaF₃(0001)", "note": "F* + ZrCl₄ → Cl* + ZrFCl₃. Zr goes to a bridging F that isn't bonded to that La atom. The Zr–F bond is already made at the path's start, and its forming may have a barrier. In r²SCAN+rVV10 this path's own products lie 1.2 eV above the saddle.", "r²SCAN+rVV10": 0.59, "HSE06-D3(BJ)": 0.49, "rev-vdW-DF2": 0.5, "RPBE": 0.27, "ωB97M-V": 0.59}, {"member": "LiF(100)", "note": "F* + ZrCl₄ → Cl* + ZrFCl₃. Zr goes to a bridging F of the same Li atom. The path rises with no saddle."}, {"member": "fluorinated wurtzite ZnO(10-10), with 11.9 F per nm²", "note": "No reliable value was found."}, {"member": "α-cristobalite SiO₂(101) with 4.9 F per nm²", "note": "F* + ZrCl₄ → Cl* + ZrFCl₃. Zr goes to a terminal F of the same Si atom. The Zr–F bond is already made at the path's start, and its forming may have a barrier.", "r²SCAN+rVV10": 0.98, "HSE06-D3(BJ)": 1.04, "rev-vdW-DF2": 0.98, "RPBE": 1.41, "ωB97M-V": 0.96}], "agreement": {"margin": 0.03, "all methods but RPBE": {"on_each_member's_sign": {"agree": 2, "disagree": 0}, "on_each_pair's_order": {"agree": 1, "disagree": 0}}, "all methods": {"on_each_member's_sign": {"agree": 2, "disagree": 0}, "on_each_pair's_order": {"agree": 1, "disagree": 0}}, "HSE06-D3(BJ) against r²SCAN+rVV10": {"on_each_member's_sign": {"agree": 2, "disagree": 0}, "on_each_pair's_order": {"agree": 1, "disagree": 0}, "mean_difference": -0.02, "mean_absolute_difference_as_percent_of_the_mean_size": 10.2, "mean_absolute_difference_in_changes_between_members_as_percent_of_their_mean_size": 41.0}, "rev-vdW-DF2 against r²SCAN+rVV10": {"on_each_member's_sign": {"agree": 2, "disagree": 0}, "on_each_pair's_order": {"agree": 1, "disagree": 0}, "mean_difference": -0.045, "mean_absolute_difference_as_percent_of_the_mean_size": 5.7, "mean_absolute_difference_in_changes_between_members_as_percent_of_their_mean_size": 23.1}, "ωB97M-V against r²SCAN+rVV10": {"on_each_member's_sign": {"agree": 2, "disagree": 0}, "on_each_pair's_order": {"agree": 1, "disagree": 0}, "mean_difference": -0.01, "mean_absolute_difference_as_percent_of_the_mean_size": 1.3, "mean_absolute_difference_in_changes_between_members_as_percent_of_their_mean_size": 5.1}, "RPBE against r²SCAN+rVV10": {"on_each_member's_sign": {"agree": 2, "disagree": 0}, "on_each_pair's_order": {"agree": 1, "disagree": 0}, "mean_difference": 0.055, "mean_absolute_difference_as_percent_of_the_mean_size": 47.8, "mean_absolute_difference_in_changes_between_members_as_percent_of_their_mean_size": 192.3}}}, {"quantity": "the largest rise on the whole way from the reactants to the products, any desorption included, in eV", "methods_and_checks": ["A model of a step in thermal atomic layer etching. Materials and reagents are varied systematically, so this pair needn't be a known or workable etch. A star marks what is bound to the surface. Each gas is the one written molecule, though some would condense or form dimers, as those of Al and Ga do strongly. Plane-wave PAW DFT on slabs in the DFT code, with no zero-point terms. A learned potential proposed the structures, r²SCAN+rVV10 converged them, and any other method is a single point on those. This sort missed our check against the temperatures at which chlorosilanes begin to exchange Cl for F on fluoride powders, which tests only an order. Over 14 cases, the path's highest point over the free reagent in r²SCAN+rVV10 put 16 of 22 like pairs (73%) in the measured order, where the mark was 75% and chance gives 50%. No other reagent or sort of surface was tested. Si(CH₃)₄, which doesn't react, lay above SiCl₄ on 5 of the 5 fluorides that have both values, where the mark was 5 of 6. No single step's measured barrier was found. RPBE has no dispersion term, so can put a state that dispersion binds, as it does a large adsorbed molecule, far too high. The methods' agreement is therefore also counted without it. A search with twice the effort and another seed led DFT to a highest saddle or a product over 0.1 eV lower in 8 of 28 repeated cases (by up to 1.19 eV), and to another sort of outcome in 3. On bare oxides alone, it found a lower one in 4 of 7. "], "members": [{"member": "LaF₃(0001)", "note": "F* + ZrCl₄ → Cl* + ZrFCl₃. Zr goes to a bridging F that isn't bonded to that La atom. The Zr–F bond is already made at the path's start, and its forming may have a barrier. In r²SCAN+rVV10 this path's own products lie 1.2 eV above the saddle. ", "HSE06-D3(BJ)": 1.81, "rev-vdW-DF2": 1.36, "RPBE": 0.27, "ωB97M-V": 1.84}, {"member": "LiF(100)", "note": "F* + ZrCl₄ → Cl* + ZrFCl₃. Zr goes to a bridging F of the same Li atom. In r²SCAN+rVV10 it counts from a deeper bound state that a separate search found, into which no path was calculated. Along the path alone it's 1.09 eV. No saddle was found on its path.", "r²SCAN+rVV10": 1.24, "HSE06-D3(BJ)": 1.45, "rev-vdW-DF2": 0.94, "RPBE": 0.21, "ωB97M-V": 1.24}, {"member": "fluorinated wurtzite ZnO(10-10), with 11.9 F per nm²", "note": "F* + ZrCl₄ → Cl* + ZrFCl₃. Zr goes to a bridging F of the same Zn atom. The Zr–F bond is already made at the path's start, and its forming may have a barrier. In r²SCAN+rVV10 this path's own products lie 1.2 eV above the saddle. It's on the prepared surface, which can rebuild to a lower form. In r²SCAN+rVV10 it is the leaving molecule's desorption (with any later settling of the surface), after the exchange, from the most strongly bound state that a separate search found, into which no path was calculated. Along the path alone it's 1.71 eV. Its own record lists a doubt. In the deeper bound state a second ligand, Cl147, has taken the site of F138, with its Zr–Cl bond 18% longer than in the gas, and Cl146 that of F141. So the Zr holds three of the surface's F, and the rise from there includes giving two of them back. ", "HSE06-D3(BJ)": 1.97, "rev-vdW-DF2": 1.58, "RPBE": 0.53, "ωB97M-V": 2.19}, {"member": "α-cristobalite SiO₂(101) with 4.9 F per nm²", "note": "F* + ZrCl₄ → Cl* + ZrFCl₃. Zr goes to a terminal F of the same Si atom. The Zr–F bond is already made at the path's start, and its forming may have a barrier.", "r²SCAN+rVV10": 0.98, "HSE06-D3(BJ)": 1.04, "rev-vdW-DF2": 0.98, "RPBE": 1.71, "ωB97M-V": 0.96}]}, {"quantity": "the saddle's energy from the gas, in eV", "methods_and_checks": ["A model of a step in thermal atomic layer etching. Materials and reagents are varied systematically, so this pair needn't be a known or workable etch. A star marks what is bound to the surface. Each gas is the one written molecule, though some would condense or form dimers, as those of Al and Ga do strongly. Plane-wave PAW DFT on slabs in the DFT code, with no zero-point terms. A learned potential proposed the structures, r²SCAN+rVV10 converged them, and any other method is a single point on those. This sort missed our check against the temperatures at which chlorosilanes begin to exchange Cl for F on fluoride powders, which tests only an order. Over 14 cases, the path's highest point over the free reagent in r²SCAN+rVV10 put 16 of 22 like pairs (73%) in the measured order, where the mark was 75% and chance gives 50%. No other reagent or sort of surface was tested. Si(CH₃)₄, which doesn't react, lay above SiCl₄ on 5 of the 5 fluorides that have both values, where the mark was 5 of 6. No single step's measured barrier was found. RPBE has no dispersion term, so can put a state that dispersion binds, as it does a large adsorbed molecule, far too high. The methods' agreement is therefore also counted without it. A search with twice the effort and another seed led DFT to a highest saddle or a product over 0.1 eV lower in 8 of 28 repeated cases (by up to 1.19 eV), and to another sort of outcome in 3. On bare oxides alone, it found a lower one in 4 of 7. "], "members": [{"member": "LaF₃(0001)", "note": "F* + ZrCl₄ → Cl* + ZrFCl₃. Zr goes to a bridging F that isn't bonded to that La atom. The Zr–F bond is already made at the path's start, and its forming may have a barrier. In r²SCAN+rVV10 this path's own products lie 1.2 eV above the saddle.", "r²SCAN+rVV10": -1.54, "HSE06-D3(BJ)": -1.68, "rev-vdW-DF2": -1.12, "RPBE": 0.26, "ωB97M-V": -1.64}, {"member": "LiF(100)", "note": "F* + ZrCl₄ → Cl* + ZrFCl₃. Zr goes to a bridging F of the same Li atom. The path rises with no saddle."}, {"member": "fluorinated wurtzite ZnO(10-10), with 11.9 F per nm²", "note": "No reliable value was found."}, {"member": "α-cristobalite SiO₂(101) with 4.9 F per nm²", "note": "F* + ZrCl₄ → Cl* + ZrFCl₃. Zr goes to a terminal F of the same Si atom. The Zr–F bond is already made at the path's start, and its forming may have a barrier.", "r²SCAN+rVV10": 0.5, "HSE06-D3(BJ)": 0.52, "rev-vdW-DF2": 0.65, "RPBE": 1.71, "ωB97M-V": 0.47}], "agreement": {"margin": 0.03, "all methods but RPBE": {"on_each_member's_sign": {"agree": 2, "disagree": 0}, "on_each_pair's_order": {"agree": 1, "disagree": 0}}, "all methods": {"on_each_member's_sign": {"agree": 1, "disagree": 1}, "on_each_pair's_order": {"agree": 1, "disagree": 0}}, "HSE06-D3(BJ) against r²SCAN+rVV10": {"on_each_member's_sign": {"agree": 2, "disagree": 0}, "on_each_pair's_order": {"agree": 1, "disagree": 0}, "mean_difference": -0.06, "mean_absolute_difference_as_percent_of_the_mean_size": 7.8, "mean_absolute_difference_in_changes_between_members_as_percent_of_their_mean_size": 7.8}, "rev-vdW-DF2 against r²SCAN+rVV10": {"on_each_member's_sign": {"agree": 2, "disagree": 0}, "on_each_pair's_order": {"agree": 1, "disagree": 0}, "mean_difference": 0.285, "mean_absolute_difference_as_percent_of_the_mean_size": 27.9, "mean_absolute_difference_in_changes_between_members_as_percent_of_their_mean_size": 13.2}, "ωB97M-V against r²SCAN+rVV10": {"on_each_member's_sign": {"agree": 2, "disagree": 0}, "on_each_pair's_order": {"agree": 1, "disagree": 0}, "mean_difference": -0.065, "mean_absolute_difference_as_percent_of_the_mean_size": 6.4, "mean_absolute_difference_in_changes_between_members_as_percent_of_their_mean_size": 3.4}, "RPBE against r²SCAN+rVV10": {"on_each_member's_sign": {"agree": 1, "disagree": 1}, "on_each_pair's_order": {"agree": 1, "disagree": 0}, "mean_difference": 1.5, "mean_absolute_difference_as_percent_of_the_mean_size": 147.5, "mean_absolute_difference_in_changes_between_members_as_percent_of_their_mean_size": 28.9}}}, {"quantity": "the adsorption energy, in eV", "methods_and_checks": ["A model of a step in thermal atomic layer etching. Materials and reagents are varied systematically, so this pair needn't be a known or workable etch. A star marks what is bound to the surface. Each gas is the one written molecule, though some would condense or form dimers, as those of Al and Ga do strongly. Plane-wave PAW DFT on slabs in the DFT code, with no zero-point terms. A learned potential proposed the structures, r²SCAN+rVV10 converged them, and any other method is a single point on those. This sort missed our check against the temperatures at which chlorosilanes begin to exchange Cl for F on fluoride powders, which tests only an order. Over 14 cases, the path's highest point over the free reagent in r²SCAN+rVV10 put 16 of 22 like pairs (73%) in the measured order, where the mark was 75% and chance gives 50%. No other reagent or sort of surface was tested. Si(CH₃)₄, which doesn't react, lay above SiCl₄ on 5 of the 5 fluorides that have both values, where the mark was 5 of 6. No single step's measured barrier was found. RPBE has no dispersion term, so can put a state that dispersion binds, as it does a large adsorbed molecule, far too high. The methods' agreement is therefore also counted without it. A search with twice the effort and another seed led DFT to a highest saddle or a product over 0.1 eV lower in 8 of 28 repeated cases (by up to 1.19 eV), and to another sort of outcome in 3. On bare oxides alone, it found a lower one in 4 of 7. "], "members": [{"member": "LaF₃(0001)", "note": "F* + ZrCl₄ → Cl* + ZrFCl₃. The gas is bound as an adduct, by its Zr to the surface's F.", "r²SCAN+rVV10": -2.12, "HSE06-D3(BJ)": -2.17, "rev-vdW-DF2": -1.62, "RPBE": -0.02, "ωB97M-V": -2.23}, {"member": "LiF(100)", "note": "F* + ZrCl₄ → Cl* + ZrFCl₃. The gas is bound as an adduct, by its Zr to the surface's F.", "r²SCAN+rVV10": -0.99, "HSE06-D3(BJ)": -1.3, "rev-vdW-DF2": -0.76, "RPBE": 0.04, "ωB97M-V": -1.0}, {"member": "fluorinated wurtzite ZnO(10-10), with 11.9 F per nm²", "note": "F* + ZrCl₄ → Cl* + ZrFCl₃. The gas is bound as an adduct, by its Zr to the surface's O. It's on the prepared surface, which can rebuild to a lower form. Its own record lists a doubt. In the adsorbed complex, from which the barrier counts, a Cl bridges to Zn133, which has moved 1.9 Å from its site and let go of O117. That Zr–Cl bond is 17% longer than in the gas, and a second Cl bridges to Zn130, which has let go of F138. ", "r²SCAN+rVV10": -2.29, "HSE06-D3(BJ)": -2.21, "rev-vdW-DF2": -1.69, "RPBE": 0.05, "ωB97M-V": -2.36}, {"member": "α-cristobalite SiO₂(101) with 4.9 F per nm²", "note": "F* + ZrCl₄ → Cl* + ZrFCl₃. The gas is bound as an adduct, by its Zr to the surface's F.", "r²SCAN+rVV10": -0.47, "HSE06-D3(BJ)": -0.52, "rev-vdW-DF2": -0.33, "RPBE": 0.3, "ωB97M-V": -0.49}], "agreement": {"margin": 0.03, "all methods but RPBE": {"on_each_member's_sign": {"agree": 4, "disagree": 0}, "on_each_pair's_order": {"agree": 6, "disagree": 0}}, "all methods": {"on_each_member's_sign": {"agree": 0, "disagree": 3, "too_close_to_tell": 1}, "on_each_pair's_order": {"agree": 4, "disagree": 1, "too_close_to_tell": 1}}, "HSE06-D3(BJ) against r²SCAN+rVV10": {"on_each_member's_sign": {"agree": 4, "disagree": 0}, "on_each_pair's_order": {"agree": 6, "disagree": 0}, "mean_difference": -0.0825, "mean_absolute_difference_as_percent_of_the_mean_size": 8.3, "mean_absolute_difference_in_changes_between_members_as_percent_of_their_mean_size": 17.8}, "rev-vdW-DF2 against r²SCAN+rVV10": {"on_each_member's_sign": {"agree": 4, "disagree": 0}, "on_each_pair's_order": {"agree": 6, "disagree": 0}, "mean_difference": 0.367, "mean_absolute_difference_as_percent_of_the_mean_size": 25.0, "mean_absolute_difference_in_changes_between_members_as_percent_of_their_mean_size": 25.0}, "ωB97M-V against r²SCAN+rVV10": {"on_each_member's_sign": {"agree": 4, "disagree": 0}, "on_each_pair's_order": {"agree": 6, "disagree": 0}, "mean_difference": -0.0525, "mean_absolute_difference_as_percent_of_the_mean_size": 3.6, "mean_absolute_difference_in_changes_between_members_as_percent_of_their_mean_size": 5.3}, "RPBE against r²SCAN+rVV10": {"on_each_member's_sign": {"agree": 0, "disagree": 3, "too_close_to_tell": 1}, "on_each_pair's_order": {"agree": 4, "disagree": 1, "too_close_to_tell": 1}, "mean_difference": 1.56, "mean_absolute_difference_as_percent_of_the_mean_size": 106.3, "mean_absolute_difference_in_changes_between_members_as_percent_of_their_mean_size": 87.7}}}, {"quantity": "the reaction energy, in eV", "methods_and_checks": ["A model of a step in thermal atomic layer etching. Materials and reagents are varied systematically, so this pair needn't be a known or workable etch. A star marks what is bound to the surface. Each gas is the one written molecule, though some would condense or form dimers, as those of Al and Ga do strongly. Plane-wave PAW DFT on slabs in the DFT code, with no zero-point terms. A learned potential proposed the structures, r²SCAN+rVV10 converged them, and any other method is a single point on those. This sort missed our check against the temperatures at which chlorosilanes begin to exchange Cl for F on fluoride powders, which tests only an order. Over 14 cases, the path's highest point over the free reagent in r²SCAN+rVV10 put 16 of 22 like pairs (73%) in the measured order, where the mark was 75% and chance gives 50%. No other reagent or sort of surface was tested. Si(CH₃)₄, which doesn't react, lay above SiCl₄ on 5 of the 5 fluorides that have both values, where the mark was 5 of 6. No single step's measured barrier was found. RPBE has no dispersion term, so can put a state that dispersion binds, as it does a large adsorbed molecule, far too high. The methods' agreement is therefore also counted without it. A search with twice the effort and another seed led DFT to a highest saddle or a product over 0.1 eV lower in 8 of 28 repeated cases (by up to 1.19 eV), and to another sort of outcome in 3. On bare oxides alone, it found a lower one in 4 of 7. "], "members": [{"member": "LaF₃(0001)", "note": "F* + ZrCl₄ → Cl* + ZrFCl₃.", "r²SCAN+rVV10": -0.35, "HSE06-D3(BJ)": -0.43, "rev-vdW-DF2": -0.31, "RPBE": -0.19, "ωB97M-V": -0.44}, {"member": "LiF(100)", "note": "F* + ZrCl₄ → Cl* + ZrFCl₃.", "r²SCAN+rVV10": 0.1, "HSE06-D3(BJ)": -0.03, "rev-vdW-DF2": 0.16, "RPBE": 0.21, "ωB97M-V": 0.04}, {"member": "fluorinated wurtzite ZnO(10-10), with 11.9 F per nm²", "note": "F* + ZrCl₄ → Cl* + ZrFCl₃. It's on the prepared surface, which can rebuild to a lower form. Its own record lists a doubt.", "r²SCAN+rVV10": -0.77, "HSE06-D3(BJ)": -0.82, "rev-vdW-DF2": -0.76, "RPBE": -0.62, "ωB97M-V": -0.79}, {"member": "α-cristobalite SiO₂(101) with 4.9 F per nm²", "note": "F* + ZrCl₄ → Cl* + ZrFCl₃.", "r²SCAN+rVV10": 0.34, "HSE06-D3(BJ)": 0.29, "rev-vdW-DF2": 0.27, "RPBE": 0.28, "ωB97M-V": 0.28}], "agreement": {"margin": 0.03, "all methods but RPBE": {"on_each_member's_sign": {"agree": 3, "disagree": 0, "too_close_to_tell": 1}, "on_each_pair's_order": {"agree": 6, "disagree": 0}}, "all methods": {"on_each_member's_sign": {"agree": 3, "disagree": 0, "too_close_to_tell": 1}, "on_each_pair's_order": {"agree": 6, "disagree": 0}}, "HSE06-D3(BJ) against r²SCAN+rVV10": {"on_each_member's_sign": {"agree": 3, "disagree": 0, "too_close_to_tell": 1}, "on_each_pair's_order": {"agree": 6, "disagree": 0}, "mean_difference": -0.0775, "mean_absolute_difference_as_percent_of_the_mean_size": 19.9, "mean_absolute_difference_in_changes_between_members_as_percent_of_their_mean_size": 7.1}, "rev-vdW-DF2 against r²SCAN+rVV10": {"on_each_member's_sign": {"agree": 4, "disagree": 0}, "on_each_pair's_order": {"agree": 6, "disagree": 0}, "mean_difference": 0.01, "mean_absolute_difference_as_percent_of_the_mean_size": 11.5, "mean_absolute_difference_in_changes_between_members_as_percent_of_their_mean_size": 11.1}, "ωB97M-V against r²SCAN+rVV10": {"on_each_member's_sign": {"agree": 4, "disagree": 0}, "on_each_pair's_order": {"agree": 6, "disagree": 0}, "mean_difference": -0.0575, "mean_absolute_difference_as_percent_of_the_mean_size": 14.7, "mean_absolute_difference_in_changes_between_members_as_percent_of_their_mean_size": 5.6}, "RPBE against r²SCAN+rVV10": {"on_each_member's_sign": {"agree": 4, "disagree": 0}, "on_each_pair's_order": {"agree": 6, "disagree": 0}, "mean_difference": 0.09, "mean_absolute_difference_as_percent_of_the_mean_size": 30.8, "mean_absolute_difference_in_changes_between_members_as_percent_of_their_mean_size": 18.5}}}]}